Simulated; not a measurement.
{"formula": "GaCr2Te4", "space_group": "Fd-3m", "property": "relaxed structure and formation energy", "method": {"name": "r²SCAN+rVV10", "program": "dft"}, "notes": ["A learned potential took the relaxation's first steps, and DFT finished it. No distortion of lower symmetry was looked for, except any that an order of spins or orbitals brings, so the crystal may be unstable against one.", "The values with spin–orbit coupling rest on a further run, with no atom moved and the spins started along c. All the others leave it out.", "The hull is built from a list of measured and predicted phases of these elements, in the same method. Most of those were relaxed by a learned potential and then loosely by DFT, which in a few left the potential's cell as it was.", "In our tests the cohesive energies of 22 transition metals missed by 0.4 eV per atom on average, and a compound carries its elements' errors in proportion.", "The states at the Fermi level are averaged over about 0.1 eV.", "Our list of phases has no other structure of this formula, so none was compared.", "r²SCAN+rVV10 can give a metal moments that are too large, or that the real one lacks, and can choose the wrong order."], "structure": {"origin_choice": 2, "cell": {"a": 11.475}, "sites": [["Ga", "8a", 0.125, 0.125, 0.125], ["Cr", "16d", 0.5, 0.5, 0.5], ["Te", "32e", 0.2599, 0.2599, 0.2599]], "relaxed_in": "r²SCAN+rVV10", "before_relaxation": {"source": "a calculated one from the Alexandria database", "space_group": "Fd-3m", "origin_choice": 2, "cell": {"a": 11.588}, "sites": [["Ga", "8a", 0.125, 0.125, 0.125], ["Cr", "16d", 0.5, 0.5, 0.5], ["Te", "32e", 0.2629, 0.2629, 0.2629]]}}, "values": {"formation_energy_eV_per_atom": -0.413, "energy_above_hull_meV_per_atom": 31, "cohesive_energy_eV_per_atom": 3.35, "band_gap_eV": 0.0, "states_at_fermi_level_per_eV_per_atom": 0.29, "unenhanced_sommerfeld_coefficient_mJ_per_K2_per_mol_of_atoms": 0.68, "density_g_per_cm3": 6.01, "volume_Å3_per_atom": 26.98, "magnetic_order": "ferromagnetic", "kind_of_order_is_decided_in_this_method": true, "net_moment_μB_per_formula_unit": 6.7, "formation_energy_with_spin_orbit_eV_per_atom": -0.405, "band_gap_with_spin_orbit_eV": 0.0, "states_at_fermi_level_with_spin_orbit_per_eV_per_atom": 0.3, "dimensions_of_bonding": 3, "is_polar": false, "nearest_neighbours_Å": {"Ga–Te": 2.68, "Cr–Te": 2.76}, "neighbours": {"Ga": "4 Te at 2.68 Å [GaTe₄ tetrahedron]", "Cr": "6 Te at 2.76 Å [CrTe₆ octahedron, angles 85 to 95°]", "Te": "1 Ga at 2.68 Å and 3 Cr at 2.76 Å"}, "lowest_mixture_of_other_formulas": [{"formula": "Cr2Te3", "space_group": "P-31c", "share_of_atoms": 0.714, "formation_energy_eV_per_atom": -0.454, "structure_is_from": "the Materials Project"}, {"formula": "GaTe", "space_group": "C2/m", "share_of_atoms": 0.286, "formation_energy_eV_per_atom": -0.416, "structure_is_from": "the Materials Project"}], "energy_above_that_mixture_meV_per_atom": 31}, "notes_on_the_results": {"notes": ["Through its 4 Te, Ga shares corners with 12 Cr. Through its 6 Te, Cr shares edges with 6 Cr, and corners with 6 Ga.", "The formation energy is relative to α-Ga, antiferromagnetic bcc Cr and trigonal Te.", "Its electrons could fill whole bands, but these overlap the next by at least 1.44 eV."], "on_the_method": {"known_error": "On compounds with a large volume per atom in our tests, it missed measured formation enthalpies by 0.06 eV per atom and volumes by 1.7% on average. Its competing phases and elements may have used any of our builds. Put on one zero, their energies agreed within 0.13 meV per atom in nine of ten, but about one magnetic run in fifty ended in another state."}}, "run_times": {"relaxation_and_ground_state": ["The learned potential PET-OMat, first guess at the structure, which DFT may not use (14 atoms): 14 s on 4 vCPUs (AMD EPYC).", "r²SCAN+rVV10 single point, 3 runs (14 atoms, spin-polarised): from 14 s (3×3×3 k-mesh) to 17 s (128 k-points, light settings) on 4 vCPUs (AMD EPYC), summing to 48 s.", "r²SCAN+rVV10 single point, 6 runs (spin-polarised): from 10 s (14 atoms, 6×6×6 k-mesh) to 29 s (28 atoms, 108 k-points) on 16 vCPUs (AMD EPYC), summing to 1.7 min.", "r²SCAN+rVV10 relaxation, 2 runs (spin-polarised): 13 s (14 atoms, 5×5×5 k-mesh, 4 steps) and 39 s (28 atoms, 64 k-points, 5 steps) on 16 vCPUs (AMD EPYC).", "r²SCAN+rVV10 single point with band energies (14 atoms, 6×6×6 k-mesh, bands at 29 k-points, spin-polarised): 17 s on 16 vCPUs (AMD EPYC).", "r²SCAN+rVV10 single point with density of states (14 atoms, 4×4×4 k-mesh, 8×8×8 k-mesh for the density of states, spin-polarised): 18 s on 16 vCPUs (AMD EPYC).", "r²SCAN+rVV10+SOC single point with density of states (14 atoms, 4×4×4 k-mesh, 8×8×8 k-mesh for the density of states): 51 s on 16 vCPUs (AMD EPYC).", "Together these used 68 vCPU-minutes."]}}